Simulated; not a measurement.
{"material": "amorphous SiO₂/largely crystalline HfO₂ with an oxide layer of 75% V and 25% Be", "family": "dipole layers between amorphous silica and largely crystalline hafnia", "design": {"dopant": "Be", "codopant": "V", "share": 75}, "added_cations_1e14_per_cm2": {"Be": 1.81, "V": 5.44}, "method": "Learned potentials made this structure. NEP89 quenched the two films, and PET-MAD relaxed them, and then, with every mass set to 25 u, melted the middle of the stack at 5000 K, held it at 3200 K for 4.5 ps, cooled it to 1400 K in 9 ps and then to 100 K, and relaxed it. r²SCAN at 500 eV (PAW, Γ point, dipole correction) then relaxed it for up to 12 steps, towards 0.12 eV/Å. Atoms tagged 0 stayed where the potentials put them, and those tagged 2 moved as one body. The undoped stacks' and crystalline oxides' values were calculated beforehand in the DFT code, with the same PAW files. A threshold shift is the vacuum step of a blank, which is the same stack with a layer of HfO₂, less this stack's.", "check_against_measurements": "This method missed its check: for six elements, differences between mean shifts were 0.32 V off, where 0.25 was allowed and predicting no change gives 0.44. That supports a large change's direction, and not its size. The other quantities are unchecked. No measured shift was compared for Be. No measured shift was compared for V.", "limits": "There is no silicon channel, gate metal or fixed charge, and the layer was put at the interface by hand. The potentials have no explicit long-range electrostatics. PET-MAD's energies favour large dipoles more than r²SCAN's do, so it probably exaggerates differences between layers. The slab's free faces can set its gap. The melt's height is fixed by an assumed volume for each oxide, which the added thickness mostly repeats.", "note": "This is one small glass. Its step scatters from glass to glass by 0.6 to 1.2 V, depending on the layer, so only the mean of many is a prediction. A state's shares are as the DFT code divides it among the atoms, and another division would give other shares.", "zero_of_the_shifts": "The blank only adds HfO₂ to HfO₂, which should shift nothing, yet its vacuum step lies 0.26 ± 0.05 V from that of the stack with no layer, for an unknown cause. So the zero of these shifts is unsure by about that much, and those from the blank were mostly more negative than the measured ones.", "threshold_shift_of_all_cells_V": {"mean": 0.0, "standard_error": 0.072, "cells": 127, "mean_from_the_stack_with_no_layer": 0.265}, "r2SCAN": {"vacuum_step_hafnia_less_silica_eV": -1.72, "slab_gap_eV": 2.266, "highest_filled_state_shares": {"Si": 0.0, "O": 0.93, "Hf": 0.06, "V": 0.01, "Be": 0.0}, "lowest_empty_state_shares": {"Si": 0.02, "O": 0.28, "Hf": 0.0, "V": 0.7, "Be": 0.0}, "threshold_shift_V": 0.194, "largest_force_left_eV_per_angstrom": 0.076, "dopants": {"Be": {"effective_coordination_number": 2.93, "oxygen_bond_angstrom": 1.558, "share_of_its_oxygens_on_Si": 0.17, "share_of_its_oxygens_on_Hf": 0.5}, "V": {"effective_coordination_number": 3.84, "oxygen_bond_angstrom": 1.72, "share_of_its_oxygens_on_Si": 0.36, "share_of_its_oxygens_on_Hf": 0.48}}, "Si_O_Si_bridges": 41, "oxygens_on_one_Si": 14, "O_O_bonds": 0}, "structure_from_the_learned_potentials": {"cell_angstrom": [10.5, 10.5, 30.0], "elements": "Si Si O O Si O Si O Si Si O O O O O O Si O O Si O O Si O O O O O Si O O O O Si O O Si Si O O Si O Si Si O O Si Si O O O O O O Si O O O O O O O Si O O Si O Si Si O O Si O O O Hf Hf O Hf Hf O Hf Hf O O O O O O Hf O O O O O O O O O Hf Hf O O O Hf Hf O O O Hf O O O O Hf O Hf O O Hf Hf O Hf Hf Hf Hf O O O O O Hf O Hf O O O O O Hf O O O Hf O O O V O Be O V V O O O O O O O O O V Be O V O O V", "tags": "1010111100011110001000011011000000011001111000111010100111000110000100011122122211121221221112212221211211121222212111221211212111222211212111221111111111111111111111111", "positions_angstrom": [[9.912, 7.475, 17.535], [3.743, 7.962, 6.474], [8.404, 0.867, 11.881], [6.683, 7.696, 8.369], [9.265, 6.531, 12.432], [1.23, 7.837, 9.795], [6.528, 9.408, 14.262], [2.722, 5.62, 9.502], [7.82, 4.75, 7.527], [2.595, 2.684, 7.803], [5.491, 1.182, 6.64], [2.491, 0.92, 14.535], [5.046, 6.057, 13.125], [6.4, 0.368, 13.578], [6.089, 10.338, 10.97], [7.615, 5.301, 9.045], [2.109, 6.927, 8.783], [10.08, 1.79, 8.639], [6.143, 6.817, 10.79], [6.416, 6.373, 9.253], [4.412, 10.348, 8.602], [3.906, 3.559, 8.122], [4.159, 0.345, 7.066], [0.463, 1.099, 11.047], [6.224, 8.36, 13.084], [9.396, 4.462, 7.363], [6.206, 2.356, 11.902], [4.117, 1.454, 10.655], [6.806, 7.455, 6.757], [1.114, 6.364, 7.651], [6.284, 1.548, 9.137], [2.072, 2.208, 9.239], [2.573, 7.153, 5.622], [4.028, 4.717, 9.243], [5.128, 5.672, 8.59], [0.257, 3.603, 10.499], [10.117, 8.085, 9.897], [6.64, 1.864, 7.571], [7.368, 5.939, 6.501], [3.813, 2.704, 12.904], [2.623, 2.412, 13.937], [9.898, 5.075, 12.726], [9.837, 0.139, 11.675], [9.496, 8.738, 6.829], [3.752, 9.564, 6.174], [1.523, 3.654, 7.13], [6.796, 0.848, 12.075], [0.581, 2.164, 9.845], [4.513, 4.058, 10.653], [0.493, 5.216, 5.434], [7.718, 6.316, 12.774], [6.892, 3.44, 7.294], [3.144, 1.244, 17.052], [9.544, 8.254, 8.39], [1.056, 6.641, 6.059], [9.502, 6.926, 10.862], [9.684, 9.442, 10.626], [1.979, 5.094, 11.993], [3.296, 7.754, 8.038], [2.926, 1.389, 6.913], [8.011, 1.134, 7.174], [10.336, 10.081, 13.107], [4.652, 2.712, 11.538], [10.473, 7.84, 5.876], [5.292, 7.533, 6.141], [9.605, 1.288, 7.145], [10.063, 10.273, 6.764], [5.19, 0.577, 9.826], [0.107, 3.94, 6.426], [7.954, 8.522, 6.287], [10.096, 2.412, 6.037], [6.223, 6.848, 12.43], [5.785, 9.134, 20.945], [8.421, 9.24, 20.893], [1.853, 4.03, 22.749], [8.573, 0.529, 24.131], [9.685, 0.87, 17.06], [4.572, 7.534, 22.556], [3.326, 0.531, 24.141], [5.987, 2.28, 23.03], [8.26, 5.516, 19.926], [1.614, 5.874, 18.985], [10.018, 3.981, 16.897], [9.824, 4.033, 22.545], [9.816, 1.053, 19.071], [9.823, 0.532, 22.549], [4.622, 2.284, 24.507], [6.84, 0.718, 19.62], [4.572, 0.534, 22.553], [0.74, 5.781, 23.031], [8.728, 7.93, 18.505], [7.806, 0.032, 17.175], [7.621, 5.239, 17.387], [9.821, 7.532, 22.546], [1.852, 7.533, 22.751], [0.447, 4.659, 15.27], [9.87, 2.283, 24.505], [7.43, 9.282, 24.555], [7.43, 5.777, 24.56], [4.465, 4.141, 20.488], [5.987, 9.281, 23.033], [2.809, 0.716, 19.759], [5.852, 7.094, 18.596], [2.18, 2.281, 24.566], [9.555, 7.783, 20.406], [1.99, 9.305, 19.374], [0.34, 5.877, 20.753], [2.181, 9.282, 24.565], [3.134, 5.722, 20.287], [3.325, 7.531, 24.143], [7.102, 0.531, 22.739], [4.572, 4.038, 22.555], [1.852, 0.531, 22.753], [2.673, 6.104, 14.462], [0.739, 2.28, 23.034], [5.2, 2.267, 20.912], [4.682, 8.135, 16.975], [5.673, 5.779, 20.925], [9.871, 9.277, 24.505], [8.576, 7.527, 24.132], [9.684, 3.981, 20.517], [7.429, 2.278, 24.554], [8.719, 0.697, 20.653], [4.604, 7.517, 20.363], [0.738, 9.28, 23.034], [1.58, 2.071, 18.92], [7.102, 4.031, 22.74], [3.363, 9.104, 20.802], [0.701, 2.483, 20.846], [10.069, 8.079, 16.079], [7.099, 7.529, 22.747], [3.325, 4.031, 24.142], [9.871, 5.778, 24.502], [8.575, 4.028, 24.13], [0.483, 4.007, 18.853], [0.679, 7.742, 18.684], [4.622, 5.782, 24.517], [0.586, 9.122, 20.818], [2.179, 5.782, 24.562], [4.702, 0.295, 20.458], [8.72, 2.57, 16.643], [5.649, 1.969, 17.511], [4.624, 9.283, 24.511], [5.985, 5.778, 23.038], [8.314, 2.637, 20.823], [10.167, 5.898, 17.572], [3.368, 3.224, 18.913], [0.744, 4.143, 12.13], [3.26, 7.755, 18.658], [4.779, 3.085, 18.117], [0.155, 10.414, 15.528], [2.238, 0.22, 16.206], [6.386, 0.515, 17.979], [2.335, 5.382, 17.167], [3.012, 9.214, 16.27], [5.065, 9.914, 18.357], [9.927, 7.618, 13.476], [8.194, 9.354, 14.591], [5.796, 9.24, 15.666], [2.925, 3.448, 15.188], [4.721, 6.663, 15.81], [0.727, 2.351, 17.019], [9.845, 9.082, 14.504], [4.284, 6.282, 14.395], [1.21, 2.819, 13.221], [2.119, 4.958, 15.51], [1.158, 10.497, 17.866], [5.658, 4.252, 18.805], [6.895, 5.608, 18.768]]}, "structure_after_r2SCAN": {"cell_angstrom": [10.5, 10.5, 30.0], "elements": "Si Si O O Si O Si O Si Si O O O O O O Si O O Si O O Si O O O O O Si O O O O Si O O Si Si O O Si O Si Si O O Si Si O O O O O O Si O O O O O O O Si O O Si O Si Si O O Si O O O Hf Hf O Hf Hf O Hf Hf O O O O O O Hf O O O O O O O O O Hf Hf O O O Hf Hf O O O Hf O O O O Hf O Hf O O Hf Hf O Hf Hf Hf Hf O O O O O Hf O Hf O O O O O Hf O O O Hf O O O V O Be O V V O O O O O O O O O V Be O V O O V", "tags": "1010111100011110001000011011000000011001111000111010100111000110000100011122122211121221221112212221211211121222212111221211212111222211212111221111111111111111111111111", "positions_angstrom": [[9.849, 7.444, 17.44], [3.743, 7.962, 6.474], [8.401, 0.963, 11.725], [6.683, 7.696, 8.369], [9.308, 6.587, 12.396], [1.252, 7.873, 9.781], [6.493, 9.399, 14.206], [2.719, 5.62, 9.506], [7.82, 4.75, 7.527], [2.595, 2.684, 7.803], [5.491, 1.182, 6.64], [2.466, 0.925, 14.457], [5.189, 5.916, 13.107], [6.525, 0.376, 13.548], [6.084, 10.346, 10.971], [7.615, 5.301, 9.045], [2.109, 6.927, 8.783], [10.08, 1.79, 8.639], [6.169, 6.823, 10.787], [6.416, 6.373, 9.253], [4.412, 10.348, 8.602], [3.906, 3.559, 8.122], [4.159, 0.345, 7.066], [0.488, 1.086, 11.032], [5.956, 8.385, 13.077], [9.396, 4.462, 7.363], [6.193, 2.376, 11.899], [4.116, 1.456, 10.638], [6.806, 7.455, 6.757], [1.114, 6.364, 7.651], [6.284, 1.548, 9.137], [2.072, 2.208, 9.239], [2.573, 7.153, 5.622], [4.028, 4.717, 9.243], [5.128, 5.672, 8.59], [0.241, 3.599, 10.492], [10.139, 8.098, 9.88], [6.64, 1.864, 7.571], [7.368, 5.939, 6.501], [3.777, 2.711, 12.856], [2.591, 2.426, 13.886], [9.75, 5.053, 12.674], [9.806, 0.172, 11.621], [9.496, 8.738, 6.829], [3.752, 9.564, 6.174], [1.523, 3.654, 7.13], [6.816, 0.881, 12.031], [0.583, 2.162, 9.837], [4.511, 4.067, 10.648], [0.493, 5.216, 5.434], [7.774, 6.631, 12.82], [6.892, 3.44, 7.294], [3.093, 1.2, 16.984], [9.544, 8.254, 8.39], [1.056, 6.641, 6.059], [9.545, 6.911, 10.819], [9.676, 9.438, 10.62], [1.845, 5.172, 11.996], [3.296, 7.754, 8.038], [2.926, 1.389, 6.913], [8.011, 1.134, 7.174], [10.182, 10.149, 13.097], [4.646, 2.716, 11.515], [10.473, 7.84, 5.876], [5.292, 7.533, 6.141], [9.605, 1.288, 7.145], [10.063, 10.273, 6.764], [5.19, 0.576, 9.82], [0.107, 3.94, 6.426], [7.954, 8.522, 6.287], [10.096, 2.412, 6.037], [6.224, 6.893, 12.419], [5.756, 9.162, 20.797], [8.399, 9.263, 20.772], [1.821, 4.051, 22.601], [8.541, 0.55, 23.983], [9.659, 0.929, 16.927], [4.54, 7.555, 22.408], [3.294, 0.552, 23.992], [5.955, 2.301, 22.882], [8.206, 5.376, 19.666], [1.581, 5.886, 18.864], [10.12, 3.998, 16.71], [9.792, 4.054, 22.397], [9.75, 1.14, 18.922], [9.791, 0.552, 22.401], [4.59, 2.305, 24.359], [6.822, 0.73, 19.428], [4.54, 0.555, 22.405], [0.708, 5.802, 22.883], [8.659, 7.892, 18.407], [7.792, 0.082, 16.986], [7.468, 5.451, 17.116], [9.789, 7.553, 22.398], [1.82, 7.554, 22.602], [0.523, 4.766, 15.086], [9.838, 2.304, 24.357], [7.398, 9.303, 24.406], [7.398, 5.798, 24.412], [4.471, 4.16, 20.325], [5.955, 9.302, 22.885], [2.784, 0.728, 19.648], [5.782, 7.165, 18.485], [2.148, 2.302, 24.418], [9.544, 7.829, 20.288], [1.968, 9.323, 19.237], [0.274, 5.881, 20.607], [2.149, 9.302, 24.417], [3.104, 5.713, 20.152], [3.293, 7.552, 23.994], [7.07, 0.552, 22.591], [4.54, 4.059, 22.407], [1.82, 0.552, 22.604], [2.795, 6.152, 14.333], [0.708, 2.301, 22.886], [5.199, 2.285, 20.758], [4.64, 8.164, 16.88], [5.656, 5.798, 20.777], [9.84, 9.298, 24.357], [8.544, 7.548, 23.984], [9.662, 3.962, 20.361], [7.397, 2.299, 24.406], [8.67, 0.722, 20.504], [4.569, 7.534, 20.227], [0.707, 9.301, 22.886], [1.597, 2.078, 18.764], [7.07, 4.052, 22.592], [3.332, 9.123, 20.666], [0.688, 2.494, 20.705], [10.016, 8.034, 15.986], [7.067, 7.55, 22.599], [3.293, 4.052, 23.993], [9.839, 5.799, 24.354], [8.543, 4.049, 23.982], [0.514, 3.998, 18.702], [0.629, 7.753, 18.548], [4.59, 5.802, 24.369], [0.564, 9.153, 20.673], [2.147, 5.802, 24.413], [4.678, 0.32, 20.305], [8.752, 2.667, 16.504], [5.62, 1.98, 17.349], [4.592, 9.304, 24.363], [5.953, 5.799, 22.89], [8.292, 2.632, 20.766], [10.112, 5.869, 17.476], [3.374, 3.228, 18.759], [0.651, 4.165, 12.123], [3.204, 7.762, 18.533], [4.756, 3.123, 17.936], [0.138, 10.369, 15.469], [2.17, 0.205, 16.103], [6.351, 0.521, 17.788], [2.317, 5.422, 17.043], [2.926, 9.191, 16.162], [5.015, 9.946, 18.231], [10.146, 7.612, 13.384], [8.137, 9.103, 14.464], [5.762, 9.341, 15.63], [2.935, 3.47, 15.119], [4.792, 6.685, 15.739], [0.77, 2.351, 16.838], [9.826, 9.024, 14.423], [4.406, 6.265, 14.333], [1.167, 2.841, 13.195], [2.187, 5.028, 15.37], [1.095, 10.53, 17.781], [5.626, 4.293, 18.6], [6.843, 5.658, 18.556]]}, "run_times": ["melt and quench of 2 cells with the learned potential PET-MAD, 64 runs (169 atoms): 3,076 to 5,686 s each on 4 vCPUs (AMD EPYC, Intel Xeon).", "r²SCAN relaxation, 127 runs (169 atoms): 107 to 1,197 s each on 16 vCPUs (AMD EPYC, Intel Xeon).", "HSE06 single point, 4 runs (169 atoms): 589 to 665 s each on 16 vCPUs (AMD EPYC)."]}